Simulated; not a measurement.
{"material": "amorphous Nb₅₉Ti₁₈Ba₁₃Si₁₀ oxide", "nominal_atomic_percent": {"Ba": 4.11, "Nb": 18.64, "O": 68.4, "Si": 3.16, "Ti": 5.69}, "how_its_cells_were_made": "The learned potential PET-MAD-S 1.6 cooled 6 melts of about 99 atoms (starting temperature 3300 to 3700 K) at 72 to 82 K/ps, with its pressure corrected to DFT's, to 45% of their starting temperature, and then to 300 K in a few ps. VASP, in r²SCAN+rVV10 without spin, then relaxed each glass's atoms and volume at 0 K. Springs kept the hot anions from pairing. So fast a quench leaves more disorder than a real glass has, and the composition may really crystallise or unmix.", "cell": "Number 3 of 6. One cell's values scatter about the glass's.", "atoms_in_the_cell": {"Ba": 4, "Nb": 20, "O": 70, "Si": 3, "Ti": 5}, "structure": {"method": "A learned potential's quench, last relaxed in r²SCAN+rVV10 by our DFT code.", "cubic_cell_side_angstrom": 11.531, "positions_angstrom": {"Ba": [[2.83, 2.09, 4.11], [3.5, 10.41, 7.61], [2.1, 7.11, 1.12], [5.09, 5.71, 4.6]], "Nb": [[1.27, 5.55, 4.89], [0.47, 3.12, 0.56], [2.35, 11.37, 0.41], [9.28, 10.34, 3.33], [11.5, 11.28, 6.2], [9.71, 5.52, 8.88], [10.47, 7.35, 3.65], [8.04, 0.97, 6.79], [4.65, 2.75, 7.81], [5.56, 6.83, 10.94], [6.43, 1.87, 3.39], [7.87, 4.14, 6.41], [1.08, 1.21, 9.38], [6.29, 7.21, 7.87], [6.69, 8.12, 2.05], [0.58, 7.71, 7.09], [1.49, 10.07, 3.13], [8.55, 1.6, 0.86], [6.47, 9.65, 5.18], [11.11, 3.15, 6.26]], "O": [[8.26, 7.05, 8.6], [1.18, 0.2, 7.65], [6.73, 0.81, 1.49], [4.47, 3.85, 6.41], [4.73, 1.07, 7.2], [7.1, 1.44, 5.04], [5.66, 3.21, 9.43], [6.95, 2.73, 7.2], [1.31, 3.03, 10.31], [10.25, 2.51, 0.9], [5.13, 6.06, 9.07], [8.81, 0.39, 11.03], [0.12, 2.52, 8.05], [0.85, 6.6, 3.37], [10.12, 11.21, 4.79], [11.47, 4.11, 4.67], [5.21, 3.16, 3.52], [4.52, 7.85, 7.47], [11.51, 9.44, 6.72], [7.51, 4.3, 4.64], [0.38, 1.63, 5.56], [2.74, 4.77, 4.21], [7.29, 7.54, 0.14], [0.94, 4.55, 6.84], [8.12, 4.46, 9.35], [7.81, 0.79, 8.66], [9.34, 0.2, 2.11], [1.68, 9.73, 0.81], [11.01, 0.39, 9.68], [7.49, 10.66, 3.84], [2.36, 5.51, 9.03], [10.9, 6.97, 8.25], [9.69, 6.63, 10.7], [7.9, 2.85, 2.48], [1.58, 3.13, 1.91], [9.02, 5.03, 1.14], [0.96, 1.1, 0.11], [7.59, 2.79, 11.26], [1.41, 10.79, 4.92], [9.28, 8.56, 4.4], [9.46, 5.8, 3.63], [6.73, 5.58, 6.91], [4.25, 0.1, 0.6], [11.15, 4.61, 9.38], [3.73, 7.6, 10.45], [6.23, 5.07, 11.18], [11.17, 6.97, 5.48], [6.88, 8.25, 6.46], [2.66, 8.77, 3.19], [5.0, 0.46, 3.13], [2.08, 6.81, 6.16], [9.85, 0.19, 7.34], [9.26, 2.52, 6.13], [6.39, 8.23, 9.6], [2.51, 0.03, 9.95], [7.39, 10.82, 6.49], [9.61, 4.81, 7.04], [8.34, 8.9, 2.06], [11.23, 9.37, 3.0], [9.02, 9.59, 9.63], [10.57, 7.19, 1.61], [0.04, 5.07, 0.46], [6.93, 6.09, 2.56], [6.14, 8.2, 3.85], [1.96, 8.24, 8.34], [2.75, 2.69, 8.37], [4.83, 10.16, 5.41], [4.94, 7.14, 1.14], [5.77, 9.78, 1.6], [2.14, 0.2, 2.36]], "Si": [[6.88, 3.86, 10.27], [10.21, 5.98, 0.62], [5.42, 11.35, 1.68]], "Ti": [[8.31, 8.03, 10.13], [3.36, 7.03, 8.78], [8.15, 4.84, 2.74], [9.26, 11.38, 9.33], [1.43, 4.05, 8.59]]}}, "density": {"method": "The volume that VASP's r²SCAN+rVV10 gave after the learned potential's quench.", "known_error": "It was 4% from the measured density (root mean square) in 45 oxide glasses and dense films.", "g_per_cm3": 4.17}, "thermal_conductivity": {"method": "Calculated by the harmonic theory of Allen and Feldman, in r²SCAN+rVV10 without spin, by our plane-wave PAW DFT code. That relaxed the cell's atoms again at its volume, to 0.003 eV/Å, and found its force constants by perturbation theory, at 500 eV and Γ. They were interpolated to 4×4×4 wavevectors, with the long-ranged forces of the Born charges. A mode's diffusivity sums its couplings to the others by the heat flux, and we gave that sum's delta function a Gaussian's standard deviation of 1.1 meV, which is four spacings of the lower half of the modes. The modes have Bose–Einstein statistics, and the structure is frozen at every temperature. Anharmonicity, the long free paths of sound waves, any electrons' heat and a film's interfaces are left out.", "known_error": "It usually reads low, and it failed its check on films. For about 55 bulk oxide glasses at room temperature, it gave a median 0.8 of the measured value, and 0.65 to 1.1 for eight in ten. About a quarter of those were measured as diffusivities, which we multiplied by our own heat capacities. For 19 oxide and nitride films the median was 0.8 too, but that range was 0.5 to 1.6, and it predicted the changes between one laboratory's films no better than assuming none. In–Zn and In–Ga–Zn oxides read 0.45 to 0.75, and no oxide of Hf or Zr could be checked. Other temperatures are nearly unchecked, and the cold values can be much lower still, as Si₃N₄'s was at 100 K.", "at_300_k_w_per_m_k": 0.731, "along_x_y_and_z_at_300_k_w_per_m_k": [0.651, 0.798, 0.744], "by_temperature_w_per_m_k": {"100 K": 0.384, "150 K": 0.519, "200 K": 0.613, "250 K": 0.681, "300 K": 0.731, "400 K": 0.797, "500 K": 0.836, "600 K": 0.86}}, "dielectric_response": {"method": "Perturbation theory in r²SCAN+rVV10 by our DFT code, on a shifted 2×2×2 mesh, with the ions' part from the harmonic modes at Γ. One soft mode can dominate that part in a cell.", "known_error": "These weren't themselves checked against measurements. In 356 oxide cells both constants were a median 2% above those of a method in VASP, whose static constant erred by about 25% against measured oxides. That one was 1.6 to 1.8 times too high for five of nine films with much La or Zr, and only 0.4 to 0.6 of the four highest measured constants, those of Nb₂O₅, SrTa₂O₆, LaLuO₃ and a bismuth borate.", "electronic_dielectric_constant": 4.07, "static_dielectric_constant": 22.0, "mean_born_charges_e": {"Ba": 3.04, "Nb": 5.85, "O": -2.38, "Si": 4.13, "Ti": 5.06}}, "run_times": ["r²SCAN+rVV10 relaxation, perturbation theory with a field and Allen–Feldman sums in our DFT code (102 atoms): 713 s on 16 vCPUs (AMD EPYC)."]}